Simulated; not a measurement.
{"formula": "MnVP2O7", "space_group": "C2", "property": "lattice thermal conductivity", "of": {"temperature_K": 300}, "method": {"name": "the phonons' Boltzmann equation with three-phonon, four-phonon and isotope scattering but none by spins, and wave-like tunnelling between branches, on forces from r²SCAN+U", "program": "The DFT code, and phono3py 4.13, with our own scripts for the force constants, the four-phonon rates and the isotopes' scattering", "known_error": "In our test of r²SCAN near 300 K on 7 crystals with such strongly damped phonons, it was typically a factor of 1.4 from the measured value, and mostly too low. None of those was a metal or a magnet, or held hydrogen. Our first tests had four-phonon rates from the quartic constants alone. With this record's method, on r²SCAN's or r²SCAN+rVV10's forces from the DFT code, 68 crystals' conductivities near 300 K lay a median of 12% above their measured values, and missed them by a factor of 1.3 on average. Most of those have no molecular ion."}, "notes": ["The crystal is taken as perfectly ordered, and any mixing of its elements on one kind of site, as in a solid solution, would usually lower the conductivity, and greatly if their masses differ widely.", "The conductivity is a mean over directions, for the perfect lattice as it is at 0 K, whether or not that survives to this temperature.", "The force constants were fitted to the forces in 142 randomly displaced supercells, with Born charges found by perturbation theory with PBEsol+U, on the crystal as relaxed in that, with a U of 3.9 eV on Mn and 2.4 eV on V.", "The forces are those of the ferrimagnetic state that was calculated, at 0 K. Heat that the spins carry is left out, and so is their scattering of phonons. That scattering would lower the lattice's part, above all where the spins are disordered. In our test at 300 K, MnF₂, MnO and MnTe, and NiO and Fe₂O₃ with a U, came out at 0.7 to 1.4 times their measured conductivities, but Cr₂O₃ at 3.4 times.", "The strongest bonds set the cubic forces' share, which says little of a loosely held atom.", "The carriers' medians are weighted by the heat that each mode carries, and that of the free path needn't be the product of the other two. These medians follow whichever modes still carry the heat, so more scattering can raise them.", "Branches are counted from the lowest at each wavevector.", "The phonons' mesh has 770 wavevectors, and a listed mode's share of the heat is that of all its equivalent wavevectors together. The modes nearest Γ also stand for the longer waves that the mesh misses, so their shares, and those of the lowest frequencies, depend on the mesh. The four-phonon rates are sampled at random, so the lifetime and share of a mode that is scattered mostly that way can be far off.", "Tunnelling between branches is in the conductivity, and is left out of the shares of the heat and of the medians.", "An element's sites are numbered in the order in which the structure lists them.", "The heat capacity and the diffusivity too are the vibrations' alone.", "Wavevectors q are in the reciprocal axes of the conventional cell.", "The remaining notes are on the crystal's structure and ground state.", "In our tests on oxides, the gap in r²SCAN with a U missed measured ones by 0.5 eV on average, and was about as often too wide as too narrow.", "r²SCAN+U can choose the wrong magnetic order, or give one to a crystal that really has none."], "caution": "Some of these results are doubtful; see the notes after them.", "structure": {"cell": {"a": 6.604, "b": 8.52, "c": 4.541, "beta": 102.13}, "sites": [["Mn", "2a", 0, 0, 0], ["V", "2a", 0, 0.6241, 0], ["P", "4c", 0.2158, 0.3021, 0.4094], ["O", "2b", 0, 0.2725, 0.5], ["O", "4c", 0.1293, 0.8094, 0.2908], ["O", "4c", 0.2122, 0.4533, 0.2332], ["O", "4c", 0.2392, 0.1567, 0.2213]], "relaxed_in": "r²SCAN+U (U = 1.7 eV on Mn and 1 eV on V)", "starting_structure": "a calculated one from the Open Quantum Materials Database"}, "values": {"conductivity_W_per_m_K": 2.6, "conductivity_by_axis_W_per_m_K": {"a": 2.3, "b": 2.6, "c": 3.0}, "principal_conductivities_W_per_m_K": [2.3, 2.6, 3.1], "isotopically_pure_conductivity_W_per_m_K": 2.6, "conductivity_in_100_nm_grains_W_per_m_K": 2.3, "conductivity_by_axis_within_one_100_nm_grain_W_per_m_K": {"a": 2.1, "b": 2.2, "c": 2.5}, "frequency_below_which_heat_is_carried_in_100_nm_grains_cm-1": {"50%": 132, "90%": 329}, "percent_of_heat_by_the_lowest_three_branches_in_100_nm_grains": 47, "lattice_thermal_diffusivity_mm2_per_s": 1.1, "isochoric_heat_capacity_MJ_per_m3_K": 2.41, "heat_carriers": {"median_free_path_nm": null, "median_speed_km_per_s": 3.1, "median_lifetime_ps": null, "percent_of_heat_capacity_that_carries_half_the_heat": null}, "frequency_below_which_heat_is_carried_cm-1": {"50%": 85, "90%": 309}, "percent_of_heat_by_frequency_cm-1": {"0 to 50": 23, "50 to 100": 30, "100 to 150": 9, "150 to 200": 13, "200 to 250": 9, "250 to 300": 5, "300 to 350": 4, "350 to 400": 2, "400 to 450": 1, "over 450": 4}, "percent_of_heat_by_branch": {"1": 23, "2": 19, "3": 12, "4": 3, "5": 5, "6": 4, "7 to 33": 33}, "modes_that_carry_the_most_heat": [{"branch": 2, "at": "q = (0, 0, 1/11)", "equivalent_wavevectors": 2, "frequency_cm-1": 34, "speed_km_per_s": 4.9, "lifetime_ps": null, "percent_of_heat": null}, {"branch": 1, "at": "q = (1/7, 1/5, 0)", "equivalent_wavevectors": 4, "frequency_cm-1": 40, "speed_km_per_s": 4.5, "lifetime_ps": null, "percent_of_heat": null}, {"branch": 2, "at": "q = (1/7, 0, −1/11)", "equivalent_wavevectors": 2, "frequency_cm-1": 34, "speed_km_per_s": 3.8, "lifetime_ps": null, "percent_of_heat": null}, {"branch": 3, "at": "q = (0, 1/5, 0)", "equivalent_wavevectors": 2, "frequency_cm-1": 55, "speed_km_per_s": 6.7, "lifetime_ps": null, "percent_of_heat": null}, {"branch": 3, "at": "q = (0, 0, 1/11)", "equivalent_wavevectors": 2, "frequency_cm-1": 48, "speed_km_per_s": 7.0, "lifetime_ps": null, "percent_of_heat": null}, {"branch": 1, "at": "q = (0, 1/5, 1/11)", "equivalent_wavevectors": 4, "frequency_cm-1": 30, "speed_km_per_s": 3.2, "lifetime_ps": null, "percent_of_heat": null}, {"branch": 1, "at": "q = (0, 1/5, 2/11)", "equivalent_wavevectors": 4, "frequency_cm-1": 52, "speed_km_per_s": 4.5, "lifetime_ps": null, "percent_of_heat": null}, {"branch": 3, "at": "q = (1/7, 0, 0)", "equivalent_wavevectors": 2, "frequency_cm-1": 58, "speed_km_per_s": 7.6, "lifetime_ps": null, "percent_of_heat": null}], "heat_capacity_weighted_anharmonic_linewidth_percent_of_frequency": 4.0, "cubic_forces_at_classical_thermal_displacements_percent_of_harmonic": 14, "four_phonon_percent_of_heat_carrying_phonons_scattering": 34, "tunnelling_percent_of_conductivity": 17}, "ground_state": {"method": "r²SCAN+U", "program": "dft", "energy_above_hull_meV_per_atom": 8, "magnetic_order": "ferrimagnetic", "kind_of_order_is_decided_in_this_method": false}, "notes_on_the_results": {"notes": ["The isotopes' scattering is by Tamura's formula, with each atom's density of modes from our own sum over 30,303 wavevectors, in place of phono3py's widths.", "The four-phonon rates are our own sum of the golden rule. Beside the quartic constants, their amplitude has the cubic ones in second order, which cancel much of the quartic term where stiff bonds swing.", "Resonances, which the three-phonon rates already count, are subtracted from the four-phonon ones, and a rate that then falls below zero is set to zero.", "The direction of the lowest principal value lies 9° from a.", "In a piezoelectric crystal single modes' lifetimes are sensitive to the dynamical quadrupoles, which are left out. So the listed modes have no lifetimes or shares of the heat, and only the speed is given for the carriers.", "The conductivity would be 58% higher without four-phonon scattering, and unchanged in the relaxation-time approximation.", "Our own correction for the longest sound waves, which phono3py's mesh samples poorly, gives 10% of the conductivity.", "The grains' walls are taken to scatter every phonon. The conductivity in grains includes 0.46 W/(m K) of tunnelling, which was calculated again with the walls' scattering added to the modes' widths. The values by axis within one grain include tunnelling.", "Tunnelling isn't calculated again for the mean values without four-phonon scattering and with one isotope of each element, but is held at 0.46 W/(m K).", "By the fitted force constants, the lowest optical mode at Γ is 102 cm⁻¹, with 71% of its kinetic energy on Mn and 20% on O (10% on O1); and the lowest mode of the waves that double the cell, at q = (1/2, 1/2, 1/2), is 60 cm⁻¹, with 75% of its kinetic energy on O (42% on O1 and 19% on O3), 13% on P and 11% on V. A mode can be low because its atoms are heavy, so these shares needn't show which atom is held most loosely.", "At 300 K its phonons are strongly damped. Heat then also shifts their frequencies, which is left out, and can change the value by a third or more.", "A separate calculation of its harmonic spectrum, by frozen waves, found no imaginary mode at its own wavevectors.", "The remaining notes are on the crystal's structure and ground state.", "The magnetic order is undecided, since the lowest states are too close to rank with confidence.", "The gap depends on the order: in r²SCAN+U and on the same k-points, another state, with opposed spins and no net moment, has a gap that is 0.16 eV wider."]}, "run_times": {"this_property": ["Drawing of randomly displaced supercells: 2 s on 4 vCPUs (AMD EPYC).", "r²SCAN+U single point, 118 runs (spin-polarised): from 9 s (55 atoms, 4 k-points) to 21 s (44 atoms, 12 k-points) on 16 vCPUs (AMD EPYC), summing to 28 min.", "r²SCAN+U single point, 28 runs (spin-polarised): from 15 s (33 atoms, 2×2×2 k-mesh) to 36 s (44 atoms, 6 k-points) on 4 vCPUs (AMD EPYC), summing to 12 min.", "PBEsol+U single point, 2 runs (11 atoms, spin-polarised): 11 s (80 k-points) and 26 s (324 k-points) on 4 vCPUs (AMD EPYC).", "PBEsol+U relaxation (11 atoms, 80 k-points, spin-polarised, 6 steps): 24 s on 4 vCPUs (AMD EPYC).", "PBEsol+U single point with band energies (11 atoms, 324 k-points, bands at 147 k-points, spin-polarised): 19 s on 16 vCPUs (AMD EPYC).", "PBEsol+U single point with band energies (11 atoms, 324 k-points, bands at 16 k-points, spin-polarised): 29 s on 4 vCPUs (AMD EPYC).", "PBEsol+U DFPT permittivity and Born charges with their ground state (11 atoms, 120 k-points, further k-points of its own for the field's response, spin-polarised): 24 s on 16 vCPUs (AMD EPYC).", "phono3py and our own script, phonon Boltzmann transport with three-phonon scattering and randomly sampled four-phonon processes, after a fit of force constants to given forces (11 atoms, 770 three-phonon q-points): 14 min on 16 vCPUs (AMD EPYC).", "Together these used 12 vCPU-hours."]}}